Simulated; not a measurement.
{"formula": "YPO4", "space_group": "I4_1/amd", "property": "spin–orbit splittings at the band edges", "method": {"name": "r²SCAN with spin–orbit coupling", "program": "dft", "known_error": "In our tests on 11 semiconductors with no atom heavier than tellurium, r²SCAN's split-off energies were typically 5% under the measured ones (in Carrier and Wei, arXiv:cond-mat/0403409), while its gaps are usually too narrow, and its spin splittings have had only one test against measurement (Sakano et al., arXiv:1205.3005)."}, "notes": ["The bands, and so the gap, were made self-consistent with spin–orbit coupling, with no atom moved.", "The crystal has an inversion, which with time reversal keeps every level twofold, so no band's spins are split.", "Coordinates of k are in the reciprocal axes of the conventional cell.", "The remaining notes are on the crystal's structure and ground state.", "The gap in r²SCAN is typically 20 to 30% too narrow, by our tests."], "caution": "The crystal's structure or ground state is in some doubt; see the notes after the results.", "structure": {"origin_choice": 2, "cell": {"a": 6.904, "c": 6.025}, "sites": [["Y", "4a", 0, 0.75, 0.125], ["P", "4b", 0, 0.25, 0.375], ["O", "16h", 0, 0.0754, 0.2157]], "relaxed_in": "r²SCAN", "starting_structure": "a measured one from the Crystallography Open Database"}, "values": {"r²SCAN_gap_without_the_coupling_eV": 6.59, "r²SCAN_gap_with_the_coupling_eV": 6.59, "valence_top_at": "Γ", "conduction_bottom_at": "near k = (0.34, 0.34, 0)", "valence_spin_splitting_meV": 0, "valence_spin_splitting_coefficient_α_eV_Å": 0, "conduction_spin_splitting_meV": 0, "conduction_spin_splitting_coefficient_α_eV_Å": 0}, "measured": ["Measured: optical gap 8.55 eV (powder, 7 K, exciton peak in VUV luminescence excitation spectrum)."], "ground_state": {"method": "r²SCAN", "program": "dft", "energy_above_hull_meV_per_atom": 0, "magnetic_order": "none"}, "notes_on_the_results": {"notes": ["Without the coupling, neither edge is a threefold level that lies clear of the other bands, so no split-off energy is given.", "The remaining notes are on the crystal's structure and ground state.", "Learned potentials relaxed some other structures of this formula and put them higher, and DFT didn't calculate them, so one may still be lower."]}, "run_times": {"this_property": ["r²SCAN+SOC single point with band energies (12 atoms, 4×4×4 k-mesh, with a search for the band edges): 27 s on 16 vCPUs (AMD EPYC)."]}}